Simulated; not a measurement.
{"formula": "MgAu2Al2", "space_group": "Pmmn", "property": "orbital make-up of the electronic states", "method": {"name": "r²SCAN, with Löwdin's projections of the states", "program": "our DFT code", "known_error": "In our tests on 61 crystals, our DFT code and VASP agreed within 0.05 eV on a centre and 1 point on a share nine times in ten, but another choice of orbitals often changes a share by 10 to 60% of itself, and typically moves a centre by 0.1 eV, or by 0.3 for an early metal's d and 0.7 for a metal's p."}, "notes": ["Our DFT code projects the states on free atoms' orbitals, made orthogonal by Löwdin's method, and our own script averages over energy, so counts and shares are approximate.", "A shell's centre is the mean energy of the middle 80% of its filled states, over all its element's atoms, and its marks are the means around their 10% and 90% points. Its count includes its share of the bonds, so a formally empty shell has one too.", "Energies are from the Fermi level, and states are counted down to −12 eV, or −17 for Al 3p. A shell may have gaps between its marks, so its centre is a mean and needn't be a level. Weight in a distant band can pull a mark far out, and the centre too.", "Densities of states are of both spins, and are converged to about 5%, except beside narrow peaks and in dips. Those at the Fermi level are averaged over about 0.1 eV, so beside a steep edge they take in its tail.", "The rest of the states lies in shells that aren't named, such as most elements' outer s, or in no orbital, as between the atoms. Most metals' empty p shells aren't projected on, so their neighbours' counts and shares take in part of that weight.", "These states are calculated without spin–orbit coupling, which would split Au 5d."], "structure": {"origin_choice": 2, "cell": {"a": 4.402, "b": 4.446, "c": 9.202}, "sites": [["Mg", "2a", 0.25, 0.25, 0.1841], ["Au", "2b", 0.25, 0.75, 0.3482], ["Au", "2b", 0.25, 0.75, 0.9881], ["Al", "2a", 0.25, 0.25, 0.5073], ["Al", "2a", 0.25, 0.25, 0.8221]], "relaxed_in": "r²SCAN", "starting_structure": "a calculated one from the Alexandria database"}, "values": {"filled_shells": {"Au 5d": {"electrons_per_atom": 9.6, "centre_eV": -5.73, "lower_mark_eV": -6.8, "upper_mark_eV": -4.3}, "Al 3p": {"electrons_per_atom": 2.5, "centre_eV": -3.63, "lower_mark_eV": -7.7, "upper_mark_eV": -0.6}}, "states_at_the_fermi_level_per_eV_per_atom": 0.27, "mean_states_per_eV_per_atom_in_ranges_from_the_fermi_level": {"−1.5 to 0 eV": 0.32, "−0.3 to 0 eV": 0.27, "0 to 0.3 eV": 0.24, "0 to 1.5 eV": 0.19}, "shares_at_the_fermi_level_percent": {"Al 3p": 55, "Au 5d": 9, "the rest": 36}, "states_at_the_fermi_level_per_eV_per_atom_of_its_element": {"Au 5d": 0.06, "Al 3p": 0.37}}, "ground_state": {"method": "r²SCAN", "program": "our DFT code", "energy_above_hull_meV_per_atom": 40, "magnetic_order": "none"}, "notes_on_the_results": {"notes": ["Within 1.5 eV of the Fermi level the density of states, per eV and atom and averaged over about 0.1 eV, is highest (0.36) at −1.45 eV. Within 1.5 eV of the Fermi level it is lowest (0.15) at +0.95 eV."]}, "run_times": {"this_property": ["Our DFT code, r²SCAN single point with density of states (10 atoms, 256 k-points, 1,575-point k-mesh for the density of states): 17 s on 16 vCPUs (AMD EPYC)."]}}